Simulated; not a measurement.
{"series": "Core levels after a step on several surfaces: RuO₄ dissociates at its bond to O", "what_changes": "the surface", "about": "These values are gathered from the members' own records, and the series may have further members that aren't given here. A pair of members is compared in the methods that have both. The methods disagree on it if two put it in opposite orders, each by more than any stated margin, and it's otherwise too close to tell if one is within that margin. Signs are counted likewise. A percentage is null where the mean size is within the margin. Agreement between methods doesn't show that they're right.", "quantities": [{"quantity": "Ru 3d5/2 binding energy from the Fermi level, in eV", "methods_and_checks": ["Plane-wave PAW DFT in VASP 6.6.1, as the difference of total energies with and without a core hole, corrected on a surface for the hole's periodic images. Each functional takes the same structure, which r²SCAN+rVV10 in our DFT code relaxed, mostly from a learned potential's proposal. Each element's binding energies are tied to one measured line, so the functionals' agreement on their size shows little, and it's their changes between members that test them. The runs have a frozen core, and on our test molecules r²SCAN's 2p shifts of Al, Si, P and S were on average 6 to 7% larger than all-electron PySCF's, by up to 0.6 eV, and some metals' were off by as large a share or more. A small shift whose initial- and final-state parts nearly cancel can be off by a larger one. A member with unlike atoms of an element gives the sort that its note names. Unless the quantity names an element, that atom can be of another element from one member to the next, as the one that binds comes first. Outside metals each face has its own zero, its vacuum level, so a change of binding energy between faces includes that of their potentials, and spectra wouldn't show it as it stands. Members can differ in their site and coverage, and their own records have the known errors."], "members": [{"member": "bare Cu(111)", "note": "3d5/2 of Ru in O3Ru, bonded to 3 O, and to 2 Cu of the surface; its sort is unchecked against measurements", "r²SCAN": 281.25, "RPBE": 281.1, "PBEsol": 281.12}, {"member": "bare Ir(111)", "note": "3d5/2 of Ru in O3Ru, bonded to 3 O, and to Ir of the surface; its sort is unchecked against measurements", "r²SCAN": 281.98, "RPBE": 281.78, "PBEsol": 281.73}, {"member": "bare Pt(111)", "note": "3d5/2 of Ru in O3Ru, bonded to 3 O, and to Pt of the surface; its own record has a doubt; its sort is unchecked against measurements", "r²SCAN": 282.27, "RPBE": 282.06, "PBEsol": 282.02}, {"member": "bare Ru(0001)", "note": "3d5/2 of Ru in O3Ru, bonded to 3 O, and to 2 Ru of the surface; its sort is unchecked against measurements", "r²SCAN": 281.64, "RPBE": 281.47, "PBEsol": 281.44}, {"member": "bare TiN(100)", "note": "3d5/2 of Ru in O3Ru, bonded to 3 O, and to N of the surface; its own record has a doubt; its sort is unchecked against measurements", "r²SCAN": 280.06, "RPBE": 279.92, "PBEsol": 279.9}], "agreement": {"margin": 0.1, "all methods": {"on_each_member's_sign": {"agree": 5, "disagree": 0}, "on_each_pair's_order": {"agree": 10, "disagree": 0}}, "RPBE against r²SCAN": {"on_each_member's_sign": {"agree": 5, "disagree": 0}, "on_each_pair's_order": {"agree": 10, "disagree": 0}, "mean_difference": -0.174, "mean_absolute_difference_as_percent_of_the_mean_size": 0.1, "mean_absolute_difference_in_changes_between_members_as_percent_of_their_mean_size": 3.7}, "PBEsol against r²SCAN": {"on_each_member's_sign": {"agree": 5, "disagree": 0}, "on_each_pair's_order": {"agree": 10, "disagree": 0}, "mean_difference": -0.198, "mean_absolute_difference_as_percent_of_the_mean_size": 0.1, "mean_absolute_difference_in_changes_between_members_as_percent_of_their_mean_size": 6.4}}}, {"quantity": "O 1s binding energy from the Fermi level, in eV", "methods_and_checks": ["Plane-wave PAW DFT in VASP 6.6.1, as the difference of total energies with and without a core hole, corrected on a surface for the hole's periodic images. Each functional takes the same structure, which r²SCAN+rVV10 in our DFT code relaxed, mostly from a learned potential's proposal. Each element's binding energies are tied to one measured line, so the functionals' agreement on their size shows little, and it's their changes between members that test them. The runs have a frozen core, and on our test molecules r²SCAN's 2p shifts of Al, Si, P and S were on average 6 to 7% larger than all-electron PySCF's, by up to 0.6 eV, and some metals' were off by as large a share or more. A small shift whose initial- and final-state parts nearly cancel can be off by a larger one. A member with unlike atoms of an element gives the sort that its note names. Unless the quantity names an element, that atom can be of another element from one member to the next, as the one that binds comes first. Outside metals each face has its own zero, its vacuum level, so a change of binding energy between faces includes that of their potentials, and spectra wouldn't show it as it stands. Members can differ in their site and coverage, and their own records have the known errors."], "members": [{"member": "bare Cu(111)", "note": "1s of O, bonded to 3 Cu of the surface; its sort is unchecked against measurements", "r²SCAN": 528.68, "RPBE": 528.82, "PBEsol": 529.06}, {"member": "bare Ir(111)", "note": "1s of O, bonded to 3 Ir of the surface; its sort is unchecked against measurements", "r²SCAN": 530.08, "RPBE": 530.23, "PBEsol": 530.45}, {"member": "bare Pt(111)", "note": "1s of O, bonded to 3 Pt of the surface; its own record has a doubt; its sort is unchecked against measurements", "r²SCAN": 529.89, "RPBE": 530.05, "PBEsol": 530.28}, {"member": "bare Ru(0001)", "note": "1s of O, bonded to 3 Ru of the surface; its sort is unchecked against measurements", "r²SCAN": 530.27, "RPBE": 530.39, "PBEsol": 530.6}, {"member": "bare TiN(100)", "note": "1s of O in O3Ru, bonded to Ru, and to Ti of the surface; its own record has a doubt; its sort is unchecked against measurements", "r²SCAN": 529.54, "RPBE": 529.5, "PBEsol": 529.65}], "agreement": {"margin": 0.1, "all methods": {"on_each_member's_sign": {"agree": 5, "disagree": 0}, "on_each_pair's_order": {"agree": 10, "disagree": 0}}, "RPBE against r²SCAN": {"on_each_member's_sign": {"agree": 5, "disagree": 0}, "on_each_pair's_order": {"agree": 10, "disagree": 0}, "mean_difference": 0.106, "mean_absolute_difference_as_percent_of_the_mean_size": 0.0, "mean_absolute_difference_in_changes_between_members_as_percent_of_their_mean_size": 11.6}, "PBEsol against r²SCAN": {"on_each_member's_sign": {"agree": 5, "disagree": 0}, "on_each_pair's_order": {"agree": 10, "disagree": 0}, "mean_difference": 0.316, "mean_absolute_difference_as_percent_of_the_mean_size": 0.1, "mean_absolute_difference_in_changes_between_members_as_percent_of_their_mean_size": 16.4}}}, {"quantity": "shift from the substrate's own line, of a surface atom that the species has changed, in eV", "methods_and_checks": ["Plane-wave PAW DFT in VASP 6.6.1, as the difference of total energies with and without a core hole, corrected on a surface for the hole's periodic images. Each functional takes the same structure, which r²SCAN+rVV10 in our DFT code relaxed, mostly from a learned potential's proposal. Each element's binding energies are tied to one measured line, so the functionals' agreement on their size shows little, and it's their changes between members that test them. The runs have a frozen core, and on our test molecules r²SCAN's 2p shifts of Al, Si, P and S were on average 6 to 7% larger than all-electron PySCF's, by up to 0.6 eV, and some metals' were off by as large a share or more. A small shift whose initial- and final-state parts nearly cancel can be off by a larger one. A member with unlike atoms of an element gives the sort that its note names. Unless the quantity names an element, that atom can be of another element from one member to the next, as the one that binds comes first. Outside metals each face has its own zero, its vacuum level, so a change of binding energy between faces includes that of their potentials, and spectra wouldn't show it as it stands. Members can differ in their site and coverage, and their own records have the known errors."], "members": [{"note": "2p3/2 of surface Cu bonded to 9 Cu, and to O of the species; its sort is unchecked against measurements", "RPBE": -0.36, "PBEsol": -0.31}, {"note": "4f7/2 of surface Ir bonded to 9 Ir, and to O of the species; its sort is unchecked against measurements", "RPBE": -0.18, "PBEsol": -0.17}, {"note": "4f7/2 of surface Pt bonded to 9 Pt, and to O of the species; its own record has a doubt; its sort is unchecked against measurements", "RPBE": 0.18, "PBEsol": 0.17}, {"note": "3d5/2 of surface Ru bonded to 9 Ru, and to O of the species; its sort is unchecked against measurements", "RPBE": 0.03, "PBEsol": 0.04}]}]}